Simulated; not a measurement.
{"formula": "CaHfAu2", "space_group": "P4/mmm", "property": "plasma frequency and Fermi velocity", "method": {"name": "r²SCAN", "program": "The DFT code and BoltzTraP2 26.3.1", "known_error": "In our tests on 28 metals, its plasma frequencies missed the measured ones by 13% in the median and were mostly too high, most of all in the magnets Fe and FeSn, at 1.7 and 2.6 times the measured."}, "notes": ["BoltzTraP2 interpolated the bands from 228 irreducible k-points. The sums over the Fermi surface are at 300 K, without spin–orbit coupling. The plasma frequency is Drude's, unscreened. All electrons are taken to have one mean free path λ, which isn't calculated. Correlations that make electrons heavier are left out."], "values": {"plasma_frequency_eV": 4.68, "rms_fermi_velocity_1e5_m_per_s": 5.66, "resistivity_times_mean_free_path_1e-16_ohm_m2": 13.7, "lowest_plasma_frequency_eV": 2.83, "highest_plasma_frequency_eV": 5.37, "resistivity_times_mean_free_path_along_best_axis_1e-16_ohm_m2": 10.9, "resistivity_times_mean_free_path_along_worst_axis_1e-16_ohm_m2": 28.3}, "structure": {"cell": {"a": 3.462, "c": 7.212}, "sites": [["Ca", "1a", 0, 0, 0], ["Hf", "1b", 0, 0, 0.5], ["Au", "2h", 0.5, 0.5, 0.2924]], "relaxed_in": "r²SCAN", "starting_structure": "a calculated one from the Alexandria database"}, "ground_state": {"method": "r²SCAN", "program": "dft", "energy_above_hull_meV_per_atom": 89, "magnetic_order": "none"}, "notes_on_the_results": {"notes": ["The plasma frequency is 5.37 eV in the ab plane and 2.83 along c, with a root mean square of 4.68. On their own k-mesh, these sums have 0.57 states per eV and atom at the Fermi level.", "The resistivity times λ is 10.9 × 10⁻¹⁶ Ω m² in the ab plane and 28.3 along c, with a harmonic mean of 13.7."]}, "run_times": {"this_property": ["r²SCAN single point with band energies, 3 runs (4 atoms, 512 k-points): from 14 s (bands at 93 k-points) to 18 s (bands at 228 k-points) on 4 vCPUs (Intel Xeon), summing to 48 s.", "BoltzTraP2, band interpolation and Boltzmann transport, 2 runs (4 atoms, 4 bands): 6 s (93 irreducible k-points) and 6 s (228 irreducible k-points) on 4 vCPUs (Intel Xeon).", "Together these used 4.0 vCPU-minutes."]}}